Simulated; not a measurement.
{"fragment": "SiH3", "formula": "SiH3", "covered_by": "(EtCp)*, 5 in the cell, or 3.3 a nm²", "abbreviations": {"EtCp": "ethylcyclopentadienyl, C7H9"}, "face": "NiSi₂(111)", "about": "Part of a network of reactions for the thermal atomic layer deposition of NiSi2 on itself. The slab was cut from the crystal at rev-vdW-DF2's lattice (a = 5.437 Å), and is 10.9 Å thick, with its lowest 50% of atoms held and Si outermost. In rev-vdW-DF2 it had the lowest surface energy of 18 endings of 9 low-index faces that aren't polar, each in its smallest cell, at chemical potentials midway between those of the film's equilibria with its two neighbouring solids. In rev-vdW-DF2's tests of this slab with Cl, CO and an adatom, a finer k-mesh than the energies' moved an energy of adsorption by up to 0.02 eV (2.5%), a wider cell (where the site was the same) by 0.009 eV (1.1%), and more held layers by 0.01 eV (1.2%), where the percentages are of those energies' mean size.", "method": "Plane-wave PAW DFT in our DFT code. rev-vdW-DF2 made the structures and vibrations, from starts that learned potentials proposed, and r²SCAN+rVV10, optB88-vdW and RPBE are single points on those structures. optB88-vdW is close kin to rev-vdW-DF2, so their agreement shows little. RPBE has no dispersion, so it binds large fragments too weakly, to the slab and to each other. A star marks what is adsorbed. Energies are electronic, with no zero-point energy unless they say so. PET-MAD ran with D3 dispersion. The slab is Ni48Si96, with its lowest 72 atoms held, in a cell of 1.54 nm² by 32.5 Å, with a dipole correction. Its k-mesh is 2×2 shifted for structures and 2×2 shifted for energies, which are extrapolated from a Gaussian smearing of 0.2 eV. Each energy had a search for lower electronic states. rev-vdW-DF2's also tested for a magnet, and the other methods have spin only where it found one. In a bond or a structure the slab's atoms are marked (s) and the layer's (l), and z is from the slab's highest atom under the layer alone. Atoms count as bonded within 1.22 times the sum of their covalent radii plus 0.1 Å, and hollows of different stacking aren't told apart. Wavenumbers are with the slab held still, so by the reduced mass the stretch of a bond to one of its atoms is too low, by up to about half where that atom is much the lighter. The layer is held still too, so the stretch of a heavy atom's bond to one of its light atoms can be several times too low. The layer's copies are spectators, and whatever the equation names is added to them. Every structure has that same count, which stay whole on the slab but are arranged anew, and its energy is taken against the layer alone, as its own search arranged it, which needn't be the lowest way. What is added can squeeze the spectators into the rest of a small cell, which can cost more than on a wide face at this coverage. Only a metal atom that is added, bare or in a complex, may bond to spectators, and not if one of its ligands is their like. Any other bond to one counts as another species, and so as another step. Whether such a layer would form, or last at a process's temperature, isn't tested here.", "the_layer_alone_in_rev-vdW-DF2": {"copies_by_their_bonds": {"C to 1 Si (×3)": 2, "C to 1 Si": 2, "C to 1 Ni; C to 1 Si (×2)": 1}}, "known_errors": ["Against 9 binding energies of H, O and small molecules on Ru, Rh and Ir, derived from measurements, the mean absolute error was 0.33 eV (29% of the mean size) in rev-vdW-DF2, 0.49 (43%) in r²SCAN+rVV10, 0.33 (29%) in optB88-vdW and 0.29 (25%) in RPBE. In rev-vdW-DF2, all of them were too strong. RPBE's error is mostly that of NH₃ and two alkanes, which it binds too weakly or not at all. In rev-vdW-DF2, 7 differences between them of over 0.2 eV (0.61 on average) were 25% off, and 100% had the right sign. So rev-vdW-DF2 missed our pass mark (0.2 eV and 25%, with differences under 50% off and 85% right in sign). Trends between faces are barely tested. No measured case had a halogen, a precursor or a large ligand, or was on Mo or a compound.", "That check is of clean faces. Among spectators only two values were checked, water's binding among O on Ru and CO's barrier to burning among O on Rh (with 0.44 of a layer, against the measured 0.5), and the mean absolute error was 0.18 eV (20% of the mean size) in rev-vdW-DF2, 0.33 (37%) in r²SCAN+rVV10, 0.18 (21%) in optB88-vdW and 0.27 (30%) in RPBE. These are too few for a pass.", "A lower arrangement may exist. A fragment that is no step's reactant has seldom had such a start.", "Of 161 random states and tops on covered faces, a search twice as long from another seed found one lower by over 0.1 eV for 29 (18%), by 1.12 eV at most, and only a higher one for 25. It found one for 1 of the 2 that had none.", "In 14 random cases with no spin in the narrower cells, VASP's r²SCAN+rVV10 gave the saddles' heights over their two ends within 0.008 eV of this program's on average (1.0% of their mean size), and 0.04 eV at worst."], "search": "The learned potential PET-MAD relaxed 56 starts, and then 32 changes to the lowest. Some were set aside, as it bonded to a spectator (3 starts); two spectators came within bonding distance (1 start). Another learned potential relaxed the lowest again. DFT relaxed 4 of the proposed structures.", "reaction": "SiH4(g) → SiH3* + 0.5 H2(g)", "its_energy_eV": {"covered": {"rev-vdW-DF2": -0.16, "r²SCAN+rVV10": -0.31, "optB88-vdW": -0.23, "RPBE": 0.47, "range": "0.78 eV, 267% of their mean size (0.15 eV without RPBE)", "signs": "differ, but only by RPBE's"}, "clean": {"rev-vdW-DF2": -0.65, "r²SCAN+rVV10": -0.75, "optB88-vdW": -0.67, "RPBE": -0.29}}, "rise_from_the_clean_face_eV": {"rev-vdW-DF2": 0.49, "r²SCAN+rVV10": 0.44, "optB88-vdW": 0.44, "RPBE": 0.76, "range": "0.32 eV, 60% of their mean size (0.05 eV without RPBE)", "signs": "agree"}, "in_rev-vdW-DF2": {"bonded": "Si to 1 Si", "bonded_on_the_clean_face": "Si to 1 Si", "bonds_to_the_slab_Å": {"Si1–Si(s)": [2.36]}, "own_bonds_Å": {"Si1–H2": 1.5, "Si1–H3": 1.5, "Si1–H4": 1.49}, "bader_charge_e": 0.02, "bader_charges_e": {"Si1": 1.97, "H2": -0.65, "H3": -0.65, "H4": -0.65}, "work_function_eV": {"the_layer_alone": 3.8, "with_it": 3.91}, "wavenumbers_cm-1": "134 148 284 401 475 532 815 883 928 2100 2144 2154", "to_the_nearest_spectators_Å": ["H2–H(l) 2.39", "Si1–H(l) 2.60", "H4–H(l) 2.89"], "structure_Å": "Si1 0.00 0.00 2.01; H2 1.47 0.29 2.04; H3 -0.60 0.70 3.19; H4 -0.21 -1.46 2.21; Si(s) -0.66 0.74 -0.13; H(l) 3.32 -1.19 2.37; H(l) 0.24 2.55 2.41; H(l) -0.97 -3.57 4.02"}, "notes": ["Some of the clean face's values are from a cell of another width."], "run_times": ["a search for a fragment's layers with the learned potential PET-MAD (288 atoms): 11,921 s on 16 vCPUs (AMD EPYC).", "anneals by molecular dynamics, and relaxations with a learned potential, and not DFT (224 atoms): 62 s on one shared H100.", "relaxations with a learned potential, and not DFT, 2 runs (224 to 228 atoms): 2 s each on one shared H100.", "rev-vdW-DF2 relaxation of a slab in our DFT code, 9 runs (224 to 228 atoms): 375 to 897 s each on 16 vCPUs (AMD EPYC, Intel Xeon).", "rev-vdW-DF2 single point on a slab in our DFT code, with a search for lower electronic states, 3 runs (224 to 228 atoms): 102 to 1,075 s each on 16 vCPUs (AMD EPYC).", "a search for a fragment's poses with the learned potential PET-MAD (148 atoms): 287 s on 16 vCPUs (AMD EPYC).", "a search for a fragment's poses among spectators with the learned potential PET-MAD (228 atoms): 1,569 s on 16 vCPUs (AMD EPYC).", "r²SCAN+rVV10 single point on a slab in our DFT code, with a search for lower electronic states, 2 runs (224 to 228 atoms): 409 to 453 s each on 16 vCPUs (AMD EPYC).", "optB88-vdW single point on a slab in our DFT code, with a search for lower electronic states, 2 runs (224 to 228 atoms): 108 to 111 s each on 16 vCPUs (AMD EPYC).", "RPBE single point on a slab in our DFT code, with a search for lower electronic states, 2 runs (224 to 228 atoms): 76 to 80 s each on 16 vCPUs (AMD EPYC).", "rev-vdW-DF2 force constants of an adsorbate by finite differences in our DFT code (228 atoms): 910 s on 16 vCPUs (AMD EPYC)."]}